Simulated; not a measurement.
{"formula": "AcWO4", "space_group": "C2/c", "property": "magnetic ground state among collinear orders", "method": {"name": "r²SCAN+U (U = 3 eV on W)", "program": "dft", "known_error": "On oxides and halides with a U in our tests, it told rightly whether a magnet has a net moment or is an antiferromagnet in 158 of 184, missed measured ordered moments by 0.3 μB on average, and gave an order to 10 of 11 that really have none."}, "notes": ["The moments are spins alone, and a site's is that within a sphere whose radius is about 0.4 of its atom's shortest bond. That holds only a third to three quarters of a 4d or 5d ion's spin.", "The values with spin–orbit coupling rest on a further run, with no atom moved and the spins started along c. All the others leave it out.", "The gap in r²SCAN+U may be too narrow, but a U on Mo or W can also open a gap in a crystal that is really a metal.", "The magnetic orders were compared without spin–orbit coupling, which is strong on W, and can change which is lowest.", "A U can give moments to a compound with one d electron that really has none, as it does the metal SrVO₃, and VO₂, whose ions really pair."], "caution": "Some of these results are doubtful; see the notes after them.", "values": {"magnetic_order": "antiferromagnetic", "kind_of_order_is_decided_in_this_method": false, "net_moment_μB_per_formula_unit": 0.0, "site_moments_μB": {"W": [0.38, -0.38]}, "with_spin_orbit": {"sizes_of_spin_moments_μB": {"W": 0.38}}, "without_it_on_the_same_k_points": {"sizes_of_spin_moments_μB": {"W": 0.38}}, "list_of_orders": [{"order": "spins opposed in half of the W–W pairs at 3.38 Å and none at 4.73 Å", "energy_meV_per_magnetic_atom": -0.1}, {"order": "parallel spins", "energy_meV_per_magnetic_atom": 0}, {"order": "spins opposed in none of the W–W pairs at 3.38 Å and all at 4.73 Å", "energy_meV_per_magnetic_atom": 0.1}, {"order": "the ground state's order (spins opposed in all of the W–W pairs at 3.38 Å and all at 4.73 Å)", "energy_meV_per_magnetic_atom": 0.1}]}, "structure": {"cell": {"a": 7.26, "b": 11.851, "c": 5.191, "beta": 128.17}, "sites": [["Ac", "4e", 0, 0.1345, 0.25], ["W", "4e", 0, 0.591, 0.25], ["O", "8f", 0.1267, 0.3008, 0.6385], ["O", "8f", 0.2161, 0.4687, 0.1916]], "relaxed_in": "r²SCAN+U (U = 3 eV on W)", "starting_structure": "a calculated one from the Alexandria database"}, "ground_state": {"method": "r²SCAN+U", "program": "dft", "energy_above_hull_meV_per_atom": 77}, "notes_on_the_results": {"notes": ["By their coarse meshes of k-points, the list's energies can be several meV off.", "The lowest orders that were compared lie within 1 meV per magnetic atom of each other, so in this method the crystal would order only below about 10 K, if at all, unless other pairs of spins couple more strongly.", "The lowest calculated mixture of competing phases rests on the fitted energy of W, with which that metal's compounds are usually off by 0.1 eV for each of its atoms, and seldom by over 0.3. Alloys and other metal-rich compounds of W are left out in r²SCAN+U, and one of them might lower the mixture.", "The magnetic order is undecided, since the lowest states are too close to rank with confidence. One of them has a net moment of 1.0 μB per formula unit, and the values are for another. Spins are opposed in all of the W–W pairs at 3.38 Å and in all at 4.74 Å. The spins form alternating (010) layers, 2.2 to 3.8 Å apart.", "This is the lowest state found from 11 collinear starts. The list's distances and energies, per W, are from rougher runs with fewer k-points, on the structure relaxed from parallel spins. With the two compared states relaxed and with the full k-points, this state lies 0.4 meV per W below parallel spins. The order that is lowest in the list has no final run to set against this one, so the pattern of the opposed spins is in doubt. The gap depends on the order: in r²SCAN+U and on the same k-points, another state, with a net moment of 1.0 μB per formula unit, has a gap that is 0.33 eV narrower. The list leaves out further states, from +0.1 up.", "The electrons with a U may settle in several states, and this is the lowest that a search found in this cell.", "A U works against bonds between atoms of Mo or W, and favours moments in their place. In our tests the U stretched the Mo–Mo pairs of four halides 0.6 to 0.7 Å beyond their measured lengths, which r²SCAN alone missed by 0.2 to 0.3. It stretched two other crystals' by 0.2, and left several as they were. In this crystal, atoms of Mo or W have moments, and their polyhedra share edges or faces. Not all such neighbours really bond. But if these do, their moments, their couplings and the gap may be false, and a form with shorter bonds may be more stable. An oxide may also seem much more stable than it is: of 36 with such moments, the U lowered the energy above the hull in 28, and by over 100 meV per atom in 11."]}}